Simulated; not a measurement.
{"material": "amorphous SiO₂/largely crystalline HfO₂ with an oxide layer of 75% Po and 25% In", "family": "dipole layers between amorphous silica and largely crystalline hafnia", "design": {"dopant": "Po", "codopant": "In", "share": 25}, "added_cations_1e14_per_cm2": {"In": 1.81, "Po": 5.44}, "method": "Learned potentials made this structure. NEP89 quenched the two films, and PET-MAD relaxed them, and then, with every mass set to 25 u, melted the middle of the stack at 5000 K, held it at 3200 K for 4.5 ps, cooled it to 1400 K in 9 ps and then to 100 K, and relaxed it. r²SCAN at 500 eV (PAW, Γ point, dipole correction) then relaxed it for up to 12 steps, towards 0.12 eV/Å. Atoms tagged 0 stayed where the potentials put them, and those tagged 2 moved as one body. The undoped stacks' and crystalline oxides' values were calculated beforehand in the DFT code, with the same PAW files. A threshold shift is the vacuum step of a blank, which is the same stack with a layer of HfO₂, less this stack's.", "check_against_measurements": "This method missed its check: for six elements, differences between mean shifts were 0.32 V off, where 0.25 was allowed and predicting no change gives 0.44. That supports a large change's direction, and not its size. The other quantities are unchecked. No measured shift was compared for In. No measured shift was compared for Po.", "limits": "There is no silicon channel, gate metal or fixed charge, and the layer was put at the interface by hand. The potentials have no explicit long-range electrostatics. PET-MAD's energies favour large dipoles more than r²SCAN's do, so it probably exaggerates differences between layers. The slab's free faces can set its gap. The melt's height is fixed by an assumed volume for each oxide, which the added thickness mostly repeats.", "note": "This is one small glass. Its step scatters from glass to glass by 0.6 to 1.2 V, depending on the layer, so only the mean of many is a prediction. A state's shares are as the DFT code divides it among the atoms, and another division would give other shares.", "zero_of_the_shifts": "The blank only adds HfO₂ to HfO₂, which should shift nothing, yet its vacuum step lies 0.26 ± 0.05 V from that of the stack with no layer, for an unknown cause. So the zero of these shifts is unsure by about that much, and those from the blank were mostly more negative than the measured ones.", "threshold_shift_of_all_cells_V": {"mean": -0.716, "standard_error": 0.068, "cells": 125, "mean_from_the_stack_with_no_layer": -0.455}, "r2SCAN": {"vacuum_step_hafnia_less_silica_eV": -1.14, "slab_gap_eV": 3.258, "highest_filled_state_shares": {"O": 0.95, "Si": 0.0, "Hf": 0.05, "Po": 0.0, "In": 0.0}, "lowest_empty_state_shares": {"O": 0.47, "Si": 0.0, "Hf": 0.09, "Po": 0.43, "In": 0.0}, "threshold_shift_V": -0.54, "largest_force_left_eV_per_angstrom": 0.04, "dopants": {"In": {"effective_coordination_number": 4.82, "oxygen_bond_angstrom": 2.122, "share_of_its_oxygens_on_Si": 0.2, "share_of_its_oxygens_on_Hf": 0.8}, "Po": {"effective_coordination_number": 3.59, "oxygen_bond_angstrom": 2.087, "share_of_its_oxygens_on_Si": 0.25, "share_of_its_oxygens_on_Hf": 0.65}}, "Si_O_Si_bridges": 42, "oxygens_on_one_Si": 12, "O_O_bonds": 0}, "structure_from_the_learned_potentials": {"cell_angstrom": [10.5, 10.5, 30.0], "elements": "O O Si O O Si O Si Si O O O Si O O O O O O O O O O Si O O O O O Si Si O Si Si O O O O Si O O O O Si Si O Si Si Si O O Si Si O Si O O O Si O O O Si O Si O O Si O O O Si O O Hf O O O Hf O Hf O O O O O O Hf O O Hf O O O O O Hf O Hf O Hf O Hf O Hf Hf O Hf Hf Hf O Hf O O Hf O O Hf O Hf O Hf O O O O O O O O Hf Hf O Hf O O O O Hf O Hf O O O O Po O O O O O Po Po O O In Po O In O Po Po O O O O O", "tags": "10111001000001111011110001100110010111100010001010000010110100100001101012122121121112211211112112221122221222212121212211221221111211122221121211111111111111111111111", "positions_angstrom": [[6.034, 10.129, 12.933], [4.267, 9.809, 8.983], [2.186, 1.365, 12.003], [3.085, 5.549, 11.576], [2.362, 10.388, 12.726], [1.011, 0.326, 6.935], [6.202, 9.382, 7.062], [7.407, 0.095, 12.26], [4.406, 6.244, 7.404], [1.91, 1.123, 5.834], [3.037, 5.492, 7.795], [6.726, 3.792, 5.374], [10.164, 8.204, 6.823], [1.137, 6.456, 10.122], [10.023, 3.287, 13.92], [2.965, 2.397, 12.963], [8.882, 3.443, 11.6], [7.624, 4.59, 7.793], [2.215, 9.03, 10.504], [8.663, 0.18, 13.319], [0.618, 1.856, 11.882], [2.74, 1.072, 10.465], [8.337, 10.475, 8.053], [10.288, 6.881, 9.364], [7.386, 8.302, 9.101], [1.972, 4.016, 9.573], [1.132, 2.489, 18.586], [5.408, 3.419, 7.656], [9.9, 5.67, 8.358], [3.1, 6.407, 12.976], [5.265, 7.001, 17.395], [10.489, 1.35, 7.641], [3.357, 1.663, 6.361], [1.758, 5.105, 10.759], [8.288, 2.269, 6.721], [0.73, 4.495, 11.859], [1.761, 2.121, 16.066], [2.056, 7.668, 12.817], [7.825, 8.025, 10.622], [9.252, 4.658, 5.871], [2.946, 2.609, 7.642], [0.332, 9.541, 6.209], [0.117, 9.28, 12.137], [2.288, 4.052, 7.97], [7.985, 3.82, 6.402], [8.599, 2.178, 9.357], [7.792, 2.724, 10.624], [4.647, 9.438, 7.441], [2.776, 10.214, 9.542], [0.233, 6.815, 6.188], [1.908, 10.267, 8.16], [6.268, 4.406, 8.646], [8.918, 1.454, 7.959], [4.84, 5.424, 6.038], [9.688, 9.411, 13.477], [10.433, 8.205, 8.437], [6.785, 7.159, 11.521], [6.631, 3.752, 10.088], [7.622, 9.087, 7.716], [7.958, 9.524, 11.188], [4.16, 0.255, 6.588], [5.475, 5.844, 8.613], [10.354, 3.217, 12.324], [4.175, 7.852, 7.194], [10.364, 5.351, 6.826], [8.543, 8.26, 6.663], [1.026, 4.237, 6.969], [1.709, 9.042, 12.05], [2.549, 5.515, 14.206], [4.233, 2.712, 5.444], [7.15, 1.546, 11.53], [5.255, 3.833, 6.06], [0.593, 5.005, 16.228], [6.63, 0.706, 24.565], [6.451, 5.88, 20.295], [6.633, 4.206, 24.575], [1.379, 0.704, 24.566], [0.128, 4.097, 20.927], [2.674, 9.446, 24.197], [1.517, 6.064, 19.152], [8.474, 7.534, 18.271], [9.4, 2.454, 22.806], [7.388, 3.558, 16.121], [8.246, 6.718, 20.329], [2.592, 8.332, 20.406], [9.071, 7.706, 24.618], [6.678, 5.952, 22.614], [2.101, 5.89, 17.235], [7.345, 9.671, 18.567], [6.675, 9.456, 22.608], [1.848, 2.823, 20.528], [3.843, 0.386, 16.232], [7.538, 1.893, 19.663], [9.88, 0.709, 16.837], [6.679, 2.462, 22.612], [8.482, 5.576, 14.586], [10.215, 5.93, 20.232], [1.427, 5.95, 22.614], [2.677, 2.45, 24.199], [6.631, 7.707, 24.567], [2.892, 1.186, 17.871], [5.443, 0.734, 20.953], [7.926, 9.452, 24.192], [4.147, 9.448, 22.806], [0.013, 0.704, 23.092], [7.927, 2.452, 24.196], [5.559, 4.22, 21.055], [7.927, 5.953, 24.199], [2.675, 5.948, 24.201], [0.012, 7.703, 23.093], [3.82, 7.7, 24.624], [0.862, 9.521, 20.116], [3.825, 4.198, 24.626], [0.12, 7.756, 20.999], [5.261, 7.7, 23.096], [9.221, 7.773, 16.382], [4.149, 5.95, 22.813], [0.264, 9.354, 16.787], [1.378, 7.7, 24.569], [0.016, 4.203, 23.096], [3.926, 6.609, 18.325], [5.477, 3.874, 16.795], [9.071, 0.7, 24.617], [9.398, 9.454, 22.8], [9.516, 5.894, 18.386], [3.819, 0.695, 24.619], [1.429, 2.46, 22.612], [1.451, 7.622, 16.485], [5.529, 5.885, 16.272], [9.982, 0.428, 20.735], [5.753, 10.363, 17.31], [5.266, 4.202, 23.1], [5.342, 8.471, 16.775], [5.59, 2.615, 19.77], [9.967, 8.844, 18.685], [4.152, 2.453, 22.812], [1.425, 9.451, 22.61], [9.075, 4.201, 24.619], [5.261, 0.7, 23.094], [8.903, 7.978, 13.63], [3.198, 6.392, 20.361], [1.382, 4.203, 24.574], [2.867, 4.494, 20.779], [9.399, 5.953, 22.81], [0.154, 9.506, 14.772], [7.784, 3.678, 14.162], [3.374, 4.319, 16.768], [5.086, 7.249, 20.846], [2.116, 0.658, 20.58], [5.437, 2.002, 17.761], [9.188, 7.152, 10.512], [10.447, 2.629, 16.873], [10.247, 6.624, 14.927], [4.838, 2.842, 14.997], [6.05, 4.386, 18.714], [2.8, 3.553, 14.769], [4.749, 0.803, 14.362], [1.585, 10.148, 18.139], [3.869, 9.927, 20.587], [3.578, 2.405, 19.427], [6.529, 6.98, 13.554], [7.857, 0.09, 20.415], [6.371, 0.476, 15.511], [4.521, 7.114, 13.231], [6.312, 4.976, 13.338], [4.23, 10.303, 18.624], [6.521, 6.946, 18.462]]}, "structure_after_r2SCAN": {"cell_angstrom": [10.5, 10.5, 30.0], "elements": "O O Si O O Si O Si Si O O O Si O O O O O O O O O O Si O O O O O Si Si O Si Si O O O O Si O O O O Si Si O Si Si Si O O Si Si O Si O O O Si O O O Si O Si O O Si O O O Si O O Hf O O O Hf O Hf O O O O O O Hf O O Hf O O O O O Hf O Hf O Hf O Hf O Hf Hf O Hf Hf Hf O Hf O O Hf O O Hf O Hf O Hf O O O O O O O O Hf Hf O Hf O O O O Hf O Hf O O O O Po O O O O O Po Po O O In Po O In O Po Po O O O O O", "tags": "10111001000001111011110001100110010111100010001010000010110100100001101012122121121112211211112112221122221222212121212211221221111211122221121211111111111111111111111", "positions_angstrom": [[6.088, 10.049, 12.826], [4.267, 9.809, 8.983], [2.18, 1.442, 11.906], [3.074, 5.633, 11.607], [2.391, 10.487, 12.673], [1.011, 0.326, 6.935], [6.202, 9.382, 7.062], [7.422, 0.121, 12.171], [4.406, 6.244, 7.404], [1.91, 1.123, 5.834], [3.037, 5.492, 7.795], [6.726, 3.792, 5.374], [10.164, 8.204, 6.823], [1.141, 6.474, 10.123], [9.931, 3.282, 13.874], [2.994, 2.52, 12.773], [8.894, 3.492, 11.53], [7.624, 4.59, 7.793], [2.292, 9.038, 10.495], [8.685, 0.312, 13.201], [0.61, 1.909, 11.832], [2.721, 1.112, 10.386], [8.337, 10.475, 8.053], [10.288, 6.881, 9.364], [7.386, 8.302, 9.101], [1.989, 4.041, 9.591], [1.099, 2.568, 18.226], [5.408, 3.419, 7.656], [9.9, 5.67, 8.358], [3.108, 6.583, 12.945], [5.259, 7.16, 17.078], [10.489, 1.35, 7.641], [3.357, 1.663, 6.361], [1.77, 5.139, 10.773], [8.288, 2.269, 6.721], [0.748, 4.535, 11.897], [1.738, 2.219, 15.722], [1.96, 7.759, 12.809], [7.858, 8.071, 10.61], [9.252, 4.658, 5.871], [2.946, 2.609, 7.642], [0.332, 9.541, 6.209], [0.144, 9.456, 11.946], [2.288, 4.052, 7.97], [7.985, 3.82, 6.402], [8.599, 2.178, 9.357], [7.787, 2.749, 10.597], [4.647, 9.438, 7.441], [2.788, 10.226, 9.517], [0.233, 6.815, 6.188], [1.908, 10.267, 8.16], [6.268, 4.406, 8.646], [8.918, 1.454, 7.959], [4.84, 5.424, 6.038], [9.716, 9.549, 13.287], [10.433, 8.205, 8.437], [6.78, 7.275, 11.509], [6.624, 3.774, 10.092], [7.622, 9.087, 7.716], [8.045, 9.603, 11.088], [4.16, 0.255, 6.588], [5.475, 5.844, 8.613], [10.338, 3.254, 12.306], [4.175, 7.852, 7.194], [10.364, 5.351, 6.826], [8.543, 8.26, 6.663], [1.026, 4.237, 6.969], [1.718, 9.141, 12.003], [2.682, 5.71, 14.242], [4.233, 2.712, 5.444], [7.1, 1.598, 11.509], [5.255, 3.833, 6.06], [0.613, 5.06, 15.935], [6.492, 0.784, 24.198], [6.403, 5.987, 19.983], [6.495, 4.283, 24.208], [1.241, 0.782, 24.199], [0.013, 4.148, 20.551], [2.536, 9.524, 23.83], [1.515, 6.116, 18.775], [8.44, 7.657, 18.002], [9.262, 2.532, 22.439], [7.426, 3.739, 15.903], [8.219, 6.758, 19.988], [2.522, 8.369, 20.083], [8.934, 7.784, 24.251], [6.54, 6.03, 22.247], [2.131, 5.982, 16.86], [7.301, 9.843, 18.326], [6.537, 9.533, 22.241], [1.754, 2.869, 20.183], [3.867, 0.541, 15.866], [7.518, 2.069, 19.404], [9.829, 0.834, 16.538], [6.541, 2.54, 22.245], [8.481, 5.71, 14.253], [10.204, 5.987, 19.851], [1.289, 6.028, 22.247], [2.539, 2.527, 23.832], [6.493, 7.785, 24.2], [2.87, 1.323, 17.535], [5.396, 0.796, 20.58], [7.788, 9.53, 23.825], [4.009, 9.526, 22.439], [-0.125, 0.781, 22.725], [7.789, 2.53, 23.829], [5.374, 4.365, 20.695], [7.789, 6.03, 23.832], [2.538, 6.025, 23.834], [-0.126, 7.78, 22.726], [3.682, 7.778, 24.257], [0.824, 9.605, 19.855], [3.687, 4.276, 24.259], [0.043, 7.82, 20.64], [5.123, 7.778, 22.729], [9.126, 7.924, 16.102], [4.011, 6.028, 22.446], [0.226, 9.52, 16.557], [1.241, 7.777, 24.202], [-0.122, 4.281, 22.729], [3.903, 6.758, 17.957], [5.514, 3.995, 16.565], [8.933, 0.778, 24.25], [9.26, 9.532, 22.433], [9.495, 6.02, 18.013], [3.681, 0.772, 24.252], [1.291, 2.537, 22.245], [1.332, 7.7, 16.191], [5.547, 6.02, 15.976], [9.958, 0.552, 20.452], [5.79, 10.507, 17.018], [5.128, 4.28, 22.733], [5.388, 8.612, 16.407], [5.534, 2.714, 19.518], [9.903, 8.999, 18.413], [4.014, 2.53, 22.445], [1.287, 9.528, 22.243], [8.937, 4.279, 24.252], [5.123, 0.778, 22.727], [8.943, 8.116, 13.416], [3.14, 6.432, 20.043], [1.244, 4.28, 24.207], [2.732, 4.549, 20.468], [9.261, 6.03, 22.443], [0.22, 9.613, 14.543], [7.67, 3.864, 13.945], [3.413, 4.335, 16.556], [5.008, 7.364, 20.5], [2.122, 0.707, 20.272], [5.44, 2.111, 17.499], [9.193, 7.153, 10.516], [10.426, 2.755, 16.495], [10.218, 6.797, 14.717], [4.952, 3.006, 14.693], [6.092, 4.502, 18.438], [2.872, 3.666, 14.551], [4.832, 0.971, 14.101], [1.586, 10.259, 17.836], [3.857, 9.937, 20.182], [3.539, 2.486, 19.113], [6.452, 7.144, 13.5], [7.81, 0.277, 20.141], [6.445, 0.676, 15.25], [4.476, 7.403, 13.117], [6.176, 5.162, 13.241], [4.2, 10.385, 18.236], [6.472, 7.114, 18.182]]}, "run_times": ["melt and quench of 2 cells with the learned potential PET-MAD, 64 runs (167 atoms): 2,156 to 4,934 s each on 4 vCPUs (AMD EPYC, Intel Xeon).", "r²SCAN relaxation, 125 runs (167 atoms): 555 to 2,486 s each on 16 vCPUs (AMD EPYC, Intel Xeon).", "HSE06 single point, 4 runs (167 atoms): 668 to 1,699 s each on 16 vCPUs (AMD EPYC, Intel Xeon)."]}